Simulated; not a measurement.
{"formula": "MnRh6Pd", "space_group": "P4/mmm", "property": "altermagnetism and spin splitting", "method": {"name": "r²SCAN", "program": "dft", "known_error": "Its classing of a given order agreed with a second analysis for all 137 antiferromagnets in our tests, so it is as sure as the calculated order and structure."}, "notes": ["In the calculated order, spins are opposed in all of the Mn–Mn pairs at 3.81 Å and in none at 5.39 Å. The real crystal's pattern can be another.", "The remaining notes are on the crystal's structure and ground state.", "r²SCAN can give a metal moments that are too large, or that the real one lacks, and can choose the wrong order."], "values": {"is_altermagnet": false, "largest_spin_moment_within_a_sphere_μB": 3.63}, "structure": {"cell": {"a": 3.811, "c": 7.629}, "sites": [["Mn", "1a", 0, 0, 0], ["Rh", "1c", 0.5, 0.5, 0], ["Rh", "1d", 0.5, 0.5, 0.5], ["Rh", "4i", 0, 0.5, 0.2454], ["Pd", "1b", 0, 0, 0.5]], "relaxed_in": "r²SCAN", "starting_structure": "a calculated one from the Alexandria database"}, "ground_state": {"method": "r²SCAN", "program": "dft", "energy_above_hull_meV_per_atom": 86, "magnetic_order": "antiferromagnetic"}, "notes_on_the_results": {"notes": ["It isn't an altermagnet, since a translation takes one spin's atoms to the other's, which makes the two spins' bands the same at every k-point. None of the orders that were searched is one."]}}